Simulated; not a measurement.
{"formula": "TbSnGe", "space_group": "Cmcm", "property": "Bader charges", "method": {"name": "r²SCAN, with Bader's analysis of the density", "program": "our DFT code", "known_error": "In our tests on ten compounds of lanthanides with 4f in the core, our DFT code's charge on the lanthanide was 0.03 to 0.08 e higher than VASP's, and no other element's differed by more."}, "notes": ["A Bader charge is not an oxidation state: in a salt it's usually smaller, and in an alloy it also counts how the atoms share the space.", "Our own script averages the atoms' charges, and gives any maximum of the density on a bond between two like atoms of a non-metal or metalloid to those atoms.", "Electrons between the atoms, as in an electride, count as an atom's unless the density has a maximum there.", "The values leave out spin–orbit coupling.", "The remaining notes are on the crystal's structure and ground state.", "Tb is calculated as trivalent, with its 4f electrons held in the core, so their moment and levels are left out. Its PAW file is pslibrary's, regenerated with an added f projector that was set by agreement with VASP.", "The ground state's values with spin–orbit coupling are our DFT code's without it, plus the changes that VASP finds in r²SCAN, since our DFT code can't add it with our PAW files that hold 4f electrons in the core."], "values": {"mean_charges_e": {"Tb": 1.49, "Sn": -0.5, "Ge": -0.99}, "mean_basin_volumes_Å3": {"Tb": 18.2, "Sn": 28.0, "Ge": 25.4}}, "structure": {"cell": {"a": 4.249, "b": 16.724, "c": 4.033}, "sites": [["Tb", "4c", 0, 0.0959, 0.25], ["Sn", "4c", 0, 0.7441, 0.25], ["Ge", "4c", 0, 0.4503, 0.25]], "relaxed_in": "r²SCAN", "starting_structure": "a calculated one from the Materials Project"}, "ground_state": {"method": "r²SCAN", "program": "our DFT code", "energy_above_hull_meV_per_atom": 0, "magnetic_order_without_4f_moments": "none"}, "run_times": {"this_property": ["Our DFT code, r²SCAN single point with Bader charges (6 atoms, 576 k-points): 21 s on 4 vCPUs (AMD EPYC)."]}}